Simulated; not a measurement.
{"formula": "Ag2InGaTe2Se2", "space_group": "C2", "property": "dielectric response", "method": {"name": "r²SCAN perturbation theory for the field, and r²SCAN+rVV10 finite displacements for the vibrations, at 0 K", "program": "dft"}, "notes": ["In our tests on crystals that have gaps under 1.5 eV and no Pb or Bi, the electronic permittivity was up to 40% off.", "The indices and the reflectance, at normal incidence, hold well below the gap and above the vibrations, and the polarisability is by Clausius and Mossotti's relation. A single permittivity is a mean over directions, and the single index and the reflectance follow from the mean electronic permittivity. The principal indices are listed lowest first, and the birefringence is their spread.", "Tensors have x along a and y in the plane of a and b, and a Born tensor is that of the atom at its site's listed position, with a row for each direction of the field. An element's sites are numbered in the structure's order.", "The listed frequencies are harmonic, at Γ and transverse, with each degenerate set given once. Stability away from Γ wasn't calculated.", "The static permittivity is for a cell that keeps its shape, so it leaves out any part from a piezoelectric strain.", "The values leave out spin–orbit coupling.", "The remaining notes are on the crystal's structure and ground state.", "r²SCAN+rVV10 puts Cu's and Ag's filled d levels too high, so such a compound's gap is typically 0.6 to 1.1 eV too narrow, and can close.", "With spin–orbit coupling a gap in r²SCAN+rVV10 is usually too narrow, so it needn't be nearer the real one than the gap without."], "caution": "Some of these results are doubtful; see the notes after them.", "values": {"static_permittivity": 11.6, "electronic_permittivity": 8.92, "ionic_permittivity": 2.73, "refractive_index": 2.99, "principal_refractive_indices": [2.974, 2.988, 2.996], "birefringence": 0.021, "reflectance_below_the_gap": 0.248, "electronic_polarisability_Å3_per_formula_unit": 39.9, "static_permittivity_tensor": [[11.4, 0, -0.1], [0, 11.7, 0], [-0.1, 0, 11.8]], "electronic_permittivity_tensor": [[8.92, 0, -0.06], [0, 8.93, 0], [-0.06, 0, 8.9]], "born_charges_e": [{"site": "Ag1", "mean": 1.19, "tensor": [[1.34, 0, 0.13], [0, 1.14, 0], [-0.11, 0, 1.08]]}, {"site": "Ag2", "mean": 1.19, "tensor": [[1.15, 0, -0.04], [0, 0.97, 0], [0.08, 0, 1.44]]}, {"site": "In", "mean": 2.86, "tensor": [[2.77, 0, 0.28], [0, 3.06, 0], [-0.33, 0, 2.76]]}, {"site": "Ga", "mean": 2.65, "tensor": [[2.58, 0, -0.41], [0, 2.71, 0], [0.37, 0, 2.64]]}, {"site": "Te", "mean": -1.72, "tensor": [[-1.73, 0.56, -0.21], [0.44, -1.86, 0.34], [-0.21, 0.44, -1.57]]}, {"site": "Se", "mean": -2.22, "tensor": [[-2.19, 0.43, 0.22], [0.39, -2.08, -0.63], [0.21, -0.61, -2.39]]}], "infrared_active_frequencies_cm-1": [17, 23, 47, 53, 62, 64, 108, 117, 127, 132, 137, 141, 149, 152, 164, 178, 196, 197, 211, 218, 228], "permittivity_that_each_adds": [0.08, 0.02, 0.03, 0.01, 0.02, 0.04, 0.18, 0.14, 0.02, 0.15, 0.1, 0.29, 0.01, 0.15, 0.02, 0.24, 0.1, 0.34, 0.2, 0.31, 0.3], "other_optical_frequencies_cm-1": [], "highest_polar_longitudinal_frequency_cm-1": 241}, "structure": {"cell": {"a": 8.83, "b": 11.851, "c": 6.151, "beta": 134.28}, "sites": [["Ag", "2a", 0, 0, 0], ["Ag", "2b", 0, 0.7795, 0.5], ["In", "2a", 0, 0.5123, 0], ["Ga", "2b", 0, 0.2735, 0.5], ["Te", "4c", 0.2356, 0.1477, 0.4864], ["Se", "4c", 0.225, 0.3864, 0.9617]], "relaxed_in": "r²SCAN+rVV10", "starting_structure": "a calculated one from the Materials Project"}, "ground_state": {"method": "r²SCAN+rVV10", "program": "dft", "energy_above_hull_meV_per_atom": 24, "magnetic_order": "none"}, "notes_on_the_results": {"notes": ["The least direct gap is only 0.65 eV in r²SCAN, whose gaps are usually too narrow, so the electronic permittivity and the figures that follow from it may be too large. In our tests r²SCAN's ε∞ was 7% above measurement in GaAs, but 29% in Cu₂O, whose band edge has d states.", "Of the 2.73 that the ions add to the mean permittivity, 0.34 comes from the vibration at 197 cm⁻¹ (kinetic energy 61% Se and 36% In), 0.31 from that at 218 cm⁻¹ (52% Ga and 40% Se) and 0.30 from that at 228 cm⁻¹ (54% Ga and 45% Se). The lowest vibration that adds 0.1 or more is at 108 cm⁻¹ (60% Ag and 20% Te), and adds 0.18. The polar vibrations' mean frequency, weighted by what each adds and taken over inverse squares, is 143 cm⁻¹. That leaves out those under 47 cm⁻¹, which together add only 0.09.", "The lowest optical vibration's kinetic energy is 60% Ag, 20% Te and 12% Se, and the highest one's 54% Ga and 45% Se.", "The lowest frequency is too near zero to tell whether the crystal would distort, since for such a vibration a real one under 20 cm⁻¹ can't be told from an imaginary one."], "on_the_method": {"known_error": "In our tests against measurements, in r²SCAN, electronic permittivities over 5, in transition metals' compounds, were typically 16% too high (12 crystals), and static ones under 20 in those compounds were 13% off (10, mostly measured at room temperature)."}}, "run_times": {"this_property": ["r²SCAN+rVV10 finite-difference Γ-point phonons with their ground state (8 atoms, 180 k-points): 11 s on one H100 GPU.", "r²SCAN DFPT permittivity and Born charges with their ground state (8 atoms, 180 k-points, further k-points of its own for the field's response): 3.7 min on 16 vCPUs (AMD EPYC).", "Together these used 59 vCPU-minutes and 11 s of an H100."]}}